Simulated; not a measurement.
{"formula": "MnFe2O4", "space_group": "Fd-3m", "property": "band gap", "method": {"name": "HSE06, without phonons or spin–orbit coupling", "program": "dft", "known_error": "In our tests on 44 magnetic insulators of 3d metals, HSE06 missed the measured gap, mostly an edge of absorption, by 0.7 eV on average, and was usually too wide."}, "notes": ["The remaining notes are on the crystal's structure and ground state.", "r²SCAN+U can choose the wrong magnetic order, or give one to a crystal that really has none."], "values": {"band_gap_eV": 1.63, "gap_type": "direct", "valence_top_at": "Γ", "conduction_bottom_at": "Γ", "least_direct_gap_eV": 1.63, "sizes_of_the_largest_moments_within_atomic_spheres_μB": {"Fe": 4.04, "Mn": 3.96, "O": 0.26}}, "measured": ["Measured on MnFe2O4 (Fd-3m): band gap 1.5 eV (nanostructure, 6 nm, diffuse reflectance).", "Measured on MnFe2O4 (Fd-3m): optical gap 1.5 eV (nanostructure, 6 nm, diffuse reflectance).", "Measured: ordered moment 4.6 μB (spinel, powder, for Fe, 4.2 K, mean over octahedral B site, mostly Fe, some Mn, neutron diffraction).", "Measured: ordered moment 4.6 μB (spinel, for Mn, 4.2 K, tetrahedral A site, neutron diffraction).", "Measured: ordered moment 4.6 μB (spinel, for Fe, 4.2 K, octahedral B site, neutron diffraction).", "Measured: ordered moment 4.6 μB (spinel, for Mn, 4.2 K, tetrahedral A-site average, about 81% Mn, rest Fe, neutron diffraction).", "Measured: ordered moment 4.6 μB (spinel, for Fe, 4.2 K, octahedral B-site average, about 90% Fe, rest Mn, neutron diffraction).", "Measured: ordered moment 4.6 μB (spinel, powder, for Mn, 4.2 K, mean over tetrahedral A site, about 81% Mn, rest Fe, neutron diffraction)."], "structure": {"origin_choice": 2, "cell": {"a": 8.532}, "sites": [["Mn", "8a", 0.125, 0.125, 0.125], ["Fe", "16d", 0.5, 0.5, 0.5], ["O", "32e", 0.2613, 0.2613, 0.2613]], "relaxed_in": "r²SCAN+U (U = 1.7 eV on Mn and 2.5 eV on Fe)", "starting_structure": "a calculated one from the Materials Project"}, "ground_state": {"method": "r²SCAN+U", "program": "dft", "energy_above_hull_meV_per_atom": 0, "band_gap_eV": 1.03, "magnetic_order": "ferrimagnetic"}, "notes_on_the_results": {"notes": ["Both edges belong to the minority spin."]}, "run_times": {"this_property": ["HSE06 single point (14 atoms, 4×4×4 k-mesh, spin-polarised): 25 s on 16 vCPUs (AMD EPYC)."]}}